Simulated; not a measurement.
{"formula": "SrCu2S2", "space_group": "Fddd", "property": "orbital make-up of the electronic states", "method": {"name": "r²SCAN, with Löwdin's projections of the states", "program": "our DFT code", "known_error": "In our tests on 61 crystals, our DFT code and VASP agreed within 0.05 eV on a centre and 1 point on a share nine times in ten, but another choice of orbitals often changes a share by 10 to 60% of itself, and typically moves a centre by 0.1 eV, or by 0.3 for an early metal's d and 0.7 for a metal's p."}, "notes": ["Our DFT code projects the states on free atoms' orbitals, made orthogonal by Löwdin's method, and our own script averages over energy, so counts and shares are approximate.", "A shell's centre is the mean energy of the middle 80% of its filled states, over all its element's atoms, and its marks are the means around their 10% and 90% points. Its count includes its share of the bonds, so a formally empty shell has one too.", "Energies are from the valence-band top, and states are counted down to −12 eV, or −17 for S 3p. A shell may have gaps between its marks, so its centre is a mean and needn't be a level. Weight in a distant band can pull a mark far out, and the centre too.", "The shares of the highest filled and the lowest empty state are means over any states that are degenerate with them. Those within 0.3 eV can differ, since a flatter band nearby can outweigh that state.", "The empty d shell of Sr is projected on for the shares, and not for the counts.", "The d shell of Sr is wide enough to take in part of the neighbours' states, so its weight in the filled states can be too high.", "The remaining notes are on the crystal's structure and ground state.", "r²SCAN puts Cu's and Ag's filled d levels too high, so such a compound's gap is typically 0.6 to 1.1 eV too narrow, and can close."], "caution": "Some of these results are doubtful; see the notes after them.", "values": {"filled_shells": {"Cu 3d": {"electrons_per_atom": 9.8, "centre_eV": -2.3, "lower_mark_eV": -4.2, "upper_mark_eV": -1.1}, "S 3p": {"electrons_per_atom": 5.2, "centre_eV": -4.17, "lower_mark_eV": -6.1, "upper_mark_eV": -1.0}}, "shares_within_0.3_eV_of_the_valence_band_top_percent": {"Cu 3d": 47, "S 3p": 45, "Sr 4d": 3, "the rest": 5}, "shares_within_0.3_eV_of_the_conduction_band_bottom_percent": {"Sr 4d": 43, "Cu 3d": 6, "S 3p": 4, "the rest": 48}, "shares_of_the_highest_filled_state_percent": {"S 3p": 50, "Cu 3d": 46, "the rest": 4}, "shares_of_the_lowest_empty_state_percent": {"Cu 3d": 2, "S 3p": 2, "Sr 4d": 2, "the rest": 94}}, "structure": {"origin_choice": 2, "cell": {"a": 7.797, "b": 9.627, "c": 10.077}, "sites": [["Sr", "8a", 0.125, 0.125, 0.125], ["Cu", "16f", 0.125, 0.4968, 0.125], ["S", "16g", 0.125, 0.125, 0.4177]], "relaxed_in": "r²SCAN", "starting_structure": "a calculated one from the Alexandria database"}, "ground_state": {"method": "r²SCAN", "program": "our DFT code", "energy_above_hull_meV_per_atom": 82, "magnetic_order": "none"}, "notes_on_the_results": {"notes": ["The rest of the states lies in shells that aren't named, such as most elements' outer s, or in no orbital, as between the atoms. At the conduction-band bottom it is so large that the named shells are a poor description. Most metals' empty p shells aren't projected on, so their neighbours' counts and shares take in part of that weight.", "The remaining notes are on the crystal's structure and ground state.", "Another structure of this formula, one built by analogy in space group Pnma, lies 71 meV per atom below the crystal."]}, "run_times": {"this_property": ["Our DFT code, r²SCAN single point with density of states, 2 runs (10 atoms, 5×5×5 k-mesh, 11×11×11 k-mesh for the density of states): 25 to 30 s each on 16 vCPUs (Intel Xeon).", "Of these, the runs added for the analysis of the shells (methods run: r²SCAN) used 8.0 vCPU-minutes.", "Of these, the runs added for the analysis of the band edges (methods run: r²SCAN) used 6.7 vCPU-minutes.", "A calculation may also rest on runs that weren't added for it."]}}